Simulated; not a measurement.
{"formula": "Cu2ZnSnSe4", "space_group": "I-42m", "property": "relaxed structure and ground state", "method": {"name": "RPBE", "program": "dft", "in_general": "The crystal is relaxed with density functional theory in a plane-wave PAW code, using RPBE, a GGA functional, with spin. DFT starts from a learned potential's guess (PET-MAD or PET-OMat) where that lies near the starting structure, and from the starting structure too where the guess goes far. A few collinear magnetic orders are tried wherever a moment survives, and the relaxation keeps the starting symmetry unless such an order lowers it. All this is at 0 K, for perfectly ordered crystals, without zero-point energy, spin–orbit coupling, a Hubbard U or long-range dispersion forces."}, "values": {"volume_Å3_per_atom": 24.87, "density_g_per_cm3": 5.23, "formation_energy_eV_per_atom": -0.356, "band_gap_eV": 0.0, "magnetic_order": "none"}, "structure": {"cell": {"a": 5.838, "c": 11.675}, "sites": [["Cu", "4d", 0, 0.5, 0.25], ["Zn", "2a", 0, 0, 0], ["Sn", "2b", 0, 0, 0.5], ["Se", "8i", 0.242, 0.242, 0.1345]], "relaxed_in": "RPBE", "starting_structure": "a calculated one from the Materials Project", "before_relaxation": {"space_group": "I-42m", "cell": {"a": 5.758, "c": 11.521}, "sites": [["Cu", "4d", 0, 0.5, 0.25], ["Zn", "2a", 0, 0, 0], ["Sn", "2b", 0, 0, 0.5], ["Se", "8i", 0.2409, 0.2409, 0.1352]]}}, "notes_on_the_results": {"notes": ["Relaxed Cu₂ZnSnSe₄: space group I-42m, 8 atoms in the primitive cell, 24.87 Å³ per atom, 5.23 g/cm³", "Neighbours: Cu has 4 Se at 2.47 Å [CuSe₄ tetrahedron, angles 107 to 114°]. Zn has 4 Se at 2.54 Å [ZnSe₄ tetrahedron, angles 104 to 112°]. Sn has 4 Se at 2.65 Å [SnSe₄ tetrahedron]. Se has 2 Cu at 2.47 Å, 1 Zn at 2.54 Å and 1 Sn at 2.65 Å.", "Formation energy: −0.356 eV per atom, from fcc Cu (space group Fm-3m), hcp Zn (space group P6_3/mmc), grey Sn (space group Fd-3m) and trigonal Se (space group P3_121).", "Magnetism: no moments. No lower state came from starting with parallel spins.", "Band gap (RPBE): none, as the valence and conduction bands overlap, by at least 0.03 eV. The density of states at the Fermi level, averaged over about 0.1 eV, is 0.04 per eV per atom."], "on_the_method": {"caveats": ["This is the stannite ordering. Neutron studies find the kesterite ordering, with Cu and Zn partly mixed."]}}, "run_times": {"this_calculation": ["RPBE single point, 5 runs (8 atoms): from 5 s (144 k-points, light settings) to 46 s (144 k-points, spin-polarised, light settings) on 4 vCPUs (AMD EPYC), summing to 88 s.", "RPBE relaxation (8 atoms, 200 k-points, 5 steps): 36 s on 4 vCPUs (AMD EPYC).", "RPBE single point with band energies, 2 runs (8 atoms, 245 k-points): 12 s (bands at 7 k-points) and 26 s (bands at 105 k-points) on 4 vCPUs (AMD EPYC).", "RPBE single point with band energies (8 atoms, 245 k-points, bands at 336 k-points): 19 s on 16 vCPUs (AMD EPYC).", "Together these used 16 vCPU-minutes."]}}